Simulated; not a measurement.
{"formula": "Cu4O(AsO4)2", "space_group": "P-1", "property": "magnetic ordering temperature, exchange couplings and magnons", "method": {"name": "r²SCAN+U (U = 3 eV on Cu) fit to collinear orders' energies, with a classical Monte Carlo", "program": "The DFT code and UppASD 6.0.2", "known_error": "Our tests had too few crystals with such spins to give its error."}, "notes": ["These values belong to the calculated collinear order, which may well not be the real one, and another order would have others.", "The couplings are from the energies of collinear orders, with the relaxed crystal held. 22 runs were made, in cells of up to 60 atoms. The k-meshes have 18 to 36 points.", "Without a U, this fit gave KCuF₃ five times its measured temperature, so with spins on Cu its temperatures may be far too high.", "The Curie–Weiss temperature is much rougher than an ordering temperature, and can have the wrong sign where couplings compete.", "A coupling's neighbours are the number of such pairs that an atom of its first site has, on average.", "With the same couplings, quantum spins S would have mean-field and Curie–Weiss temperatures (S + 1)/S times as large as these classical ones.", "With a U the couplings and magnons may still be too strong. Classical spins order too low, which can hide that in the temperature.", "An element's sites are numbered as they come in the structure.", "The remaining notes are on the crystal's structure and ground state.", "In our tests on ten oxides and oxychlorides of divalent Cu, the gap in r²SCAN with a U missed measured ones by 0.4 eV on average, and was from 1.0 too narrow to 0.4 too wide.", "r²SCAN+U can choose the wrong magnetic order, or give one to a crystal that really has none."], "caution": "Some of these results are doubtful; see the notes after them.", "structure": {"cell": {"a": 6.397, "b": 7.685, "c": 8.272, "alpha": 98.87, "beta": 112.4, "gamma": 98.2}, "sites": [["Cu", "2i", 0.0866, 0.3644, 0.2339], ["Cu", "2i", 0.1425, 0.878, 0.5843], ["Cu", "2i", 0.349, 0.8369, 0.0529], ["Cu", "2i", 0.3904, 0.6176, 0.7617], ["As", "2i", 0.1259, 0.2348, 0.8497], ["As", "2i", 0.5012, 0.7128, 0.4149], ["O", "2i", 0.0075, 0.9288, 0.3441], ["O", "2i", 0.0342, 0.7703, 0.0283], ["O", "2i", 0.1621, 0.4414, 0.8094], ["O", "2i", 0.2013, 0.7791, 0.7926], ["O", "2i", 0.2279, 0.3062, 0.4688], ["O", "2i", 0.3412, 0.7192, 0.5372], ["O", "2i", 0.3743, 0.1856, 0.9874], ["O", "2i", 0.3736, 0.5133, 0.2501], ["O", "2i", 0.498, 0.1152, 0.6884]], "relaxed_in": "r²SCAN+U (U = 3 eV on Cu)", "starting_structure": "a measured one from the Crystallography Open Database"}, "values": {"neel_temperature_K": null, "mean_field_temperature_K": null, "curie_weiss_temperature_K": -45, "model_keeps_the_order": null, "magnon_bandwidth_meV": null, "mean_spins_with_what_they_induce_μB": {"Cu1": 1.0, "Cu2": 1.0, "Cu3": 1.0, "Cu4": 1.0}, "chief_couplings": [{"pair": "Cu3–Cu4", "distance_Å": 2.84, "neighbours": 1, "spins": "parallel", "J_meV": 3.6}, {"pair": "Cu2–Cu2", "distance_Å": 2.94, "neighbours": 1, "spins": "parallel", "J_meV": -5.3}, {"pair": "Cu1–Cu2", "distance_Å": 3.11, "neighbours": 1, "spins": "opposed", "J_meV": -2.0}, {"pair": "Cu1–Cu2", "distance_Å": 4.4, "neighbours": 1, "spins": "opposed", "J_meV": -1.7}, {"pair": "Cu1–Cu4", "distance_Å": 3.31, "neighbours": 1, "spins": "opposed", "J_meV": -2.4}, {"pair": "Cu2–Cu3", "distance_Å": 3.67, "neighbours": 1, "spins": "opposed", "J_meV": -18.0}]}, "ground_state": {"method": "r²SCAN+U", "program": "dft", "energy_above_hull_meV_per_atom": 10, "magnetic_order": "antiferromagnetic"}, "notes_on_the_results": {"notes": ["They are fitted to E = −Σ J e·e over pairs of unit vectors, so a positive J favours parallel spins. There are 16 couplings, out to 4.5 Å, which take in those of longer bonds. Of the couplings, 10 are too small to tell from none, and taken as none. The fit misses the energies by 0.88 meV per spin, where those energies span 15 meV per spin. So large a misfit could hide weak couplings that matter, so the results are rough.", "All of one atom's couplings add up to: Cu1 +6.10, Cu2 +16.3, Cu3 +21.5, Cu4 +5.98 meV. In such a sum each counts as positive where it favours this order. In the model, parallel spins lie 12 meV per spin above this order, with the structure held.", "Cooled in UppASD, the model ends in a spiral or canted state, 1.3 meV per spin below this order. That gain is 17.6% of the cooled state's energy. In that state the Cu2–Cu2 pairs at 2.94 Å that are parallel in this order have a mean cosine of −1.00. The gain is under twice what the fit misses its own energies by, so it doesn't show which state is really lower.", "In a classical Monte Carlo (UppASD) the cooled state orders at 10 K, against 83 K in mean field. Since that state isn't the collinear order that was calculated, neither of its temperatures is given as a value. Many other orders have almost the same energy, and the order in which the simulated sample began may only be frozen in, so the Monte Carlo's figure is an upper bound."]}, "run_times": {"this_property": ["r²SCAN+U single point, 22 runs (spin-polarised): from 17 s (30 atoms, 36 k-points) to 50 s (60 atoms, 18 k-points) on 16 vCPUs (AMD EPYC), summing to 11 min.", "UppASD, classical Heisenberg Monte Carlo temperature scan with the model's ground state (16 spins and 22 couplings per cell, supercells of some thousands of spins): 2.8 min on 16 vCPUs (Intel Xeon).", "Together these used 3.7 vCPU-hours."]}}